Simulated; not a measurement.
{"step": "MoO2Cl2* → MoOCl2* + O*", "covered_by": "Zn*, 16 in the cell, or 14.3 a nm²", "face": "Mo(110)", "about": "Part of a network of reactions for the thermal atomic layer deposition of Mo on itself. The slab was cut from the crystal at rev-vdW-DF2's lattice (a = 3.149 Å), and is 6.7 Å thick, with its lowest 50% of atoms held. In rev-vdW-DF2's tests of this slab with Cl, CO and an adatom, a finer k-mesh than the energies' moved an energy of adsorption by up to 0.03 eV (1.5%), a wider cell (where the site was the same) by 0.02 eV (0.8%), and more held layers by 0.02 eV (0.9%), where the percentages are of those energies' mean size. ", "method": "Plane-wave PAW DFT in our DFT code. rev-vdW-DF2 made the structures and vibrations, from starts that learned potentials proposed, and r²SCAN+rVV10, optB88-vdW and RPBE are single points on those structures. optB88-vdW is close kin to rev-vdW-DF2, so their agreement shows little. RPBE has no dispersion, so it binds large fragments too weakly, to the slab and to each other. A star marks what is adsorbed. Energies are electronic, with no zero-point energy unless they say so. PET-MAD ran with D3 dispersion. The slab is Mo64, with its lowest 32 atoms held, in a cell of 1.12 nm² by 25 Å, with a dipole correction. Its k-mesh is 2×2 shifted for structures and 3×3 for energies, which are extrapolated from a Gaussian smearing of 0.2 eV. Each energy had a search for lower electronic states. rev-vdW-DF2's also tested for a magnet, and the other methods have spin only where it found one. In a bond or a structure the slab's atoms are marked (s) and the layer's (l), and z is from the slab's highest atom under the layer alone. Atoms count as bonded within 1.22 times the sum of their covalent radii plus 0.1 Å, and hollows of different stacking aren't told apart. Wavenumbers are with the slab held still, so by the reduced mass the stretch of a bond to one of its atoms is too low, by up to about half where that atom is much the lighter. The layer is held still too, so the stretch of a heavy atom's bond to one of its light atoms can be several times too low. The layer serves as the surface. Its atoms stay near their places in the lowest arrangement found in which all touch the slab, and none of the slab's moves by over about 1.8 Å. Each energy is taken against that layer alone. Whatever the equation names is added to the whole layer. Whether such a layer would form, or last at a process's temperature, isn't tested here. Each reactant and product is at its lowest found, in a cell of its own with the whole layer.", "the_layer_alone_in_rev-vdW-DF2": {"copies_by_their_bonds": {"Zn to 4 Mo": 16}, "contacts_of_bonding_length_between_copies": {"Zn–Zn": 32}}, "search": "The learned potential PET-MAD began 18 scans and 40 guesses with the bonds half made, and refined the lowest. DFT tried 3 of its lowest paths, and a lower one may exist. Moves between sites are taken to be faster than the step.", "known_errors": ["Against 15 barriers of small molecules on Ru, Rh, Ir and NiAl, derived from measurements (three are those of functionals that match molecular beams, one of them RPBE), the mean absolute error was 0.41 eV (46% of the mean size) in rev-vdW-DF2, 0.50 (55%) in r²SCAN+rVV10, 0.35 (39%) in optB88-vdW and 0.16 (18%) in RPBE. On average rev-vdW-DF2 put the 7 from the gas 0.56 eV (77%) too low, the 5 splittings on the surface 0.29 eV (31%) too low and the 3 recombinations 0.28 eV (22%) too high. In rev-vdW-DF2, 29 differences between them of over 0.2 eV (0.87 on average) were 58% off, and 86% had the right sign. So rev-vdW-DF2 missed our pass mark (0.2 eV and 25%, with differences under 50% off and 85% right in sign). RPBE met it. Trends between faces are barely tested. No measured case had a halogen, a precursor or a large ligand, or was on Mo or a silicide.", "In all 26 whole reactions that were checked against tabulated enthalpies (of metal halides, carbonyls and RuO₄), all four methods put the way from the gaseous precursor to the film too far uphill, by a mean 1.6 to 1.9 eV a molecule (47% to 57% of the mean size). Their spread doesn't show this error, and how it's shared among the steps is unknown.", "That check is of clean faces. Among spectators only two values were checked, water's binding among O on Ru and CO's barrier to burning among O on Rh (with 0.44 of a layer, against the measured 0.5), and the mean absolute error was 0.18 eV (20% of the mean size) in rev-vdW-DF2, 0.33 (37%) in r²SCAN+rVV10, 0.18 (21%) in optB88-vdW and 0.27 (30%) in RPBE. These are too few for a pass.", "A lower arrangement may exist. A fragment that is no step's reactant has seldom had such a start.", "Of 161 random states and tops on covered faces, a search twice as long from another seed found one lower by over 0.1 eV for 29 (18%), by 1.12 eV at most, and only a higher one for 25. It found one for 1 of the 2 that had none.", "In 14 random cases with no spin in the narrower cells, VASP's r²SCAN+rVV10 gave the saddles' heights over their two ends within 0.008 eV of this program's on average (1.0% of their mean size), and 0.04 eV at worst."], "outcome": "The top is a saddle that was converged on DFT's forces, with a negative curvature along its mode. DFT relaxations from its two sides gave the structures before and after it. Those could stop at 0.05 eV/Å, so either may be a shelf and no true minimum.", "top_above_the_reactants_eV": {"covered": {"rev-vdW-DF2": 1.32, "r²SCAN+rVV10": 1.37, "optB88-vdW": 1.29, "RPBE": 1.44, "range": "0.15 eV, 11% of their mean size (0.08 eV without RPBE)"}, "clean": {"rev-vdW-DF2": 0.29, "r²SCAN+rVV10": 0.36, "optB88-vdW": 0.23, "RPBE": 0.07}}, "top_above_the_free_molecule_eV": {"covered": {"rev-vdW-DF2": 0.05, "r²SCAN+rVV10": -0.42, "optB88-vdW": -0.1, "RPBE": 1.48, "range": "1.90 eV, 371% of their mean size (0.47 eV without RPBE)", "signs": "differ"}, "clean": {"rev-vdW-DF2": -4.7, "r²SCAN+rVV10": -5.21, "optB88-vdW": -4.72, "RPBE": -2.8}}, "rise_of_the_top_from_the_clean_face_eV": {"rev-vdW-DF2": 4.75, "r²SCAN+rVV10": 4.79, "optB88-vdW": 4.61, "RPBE": 4.28, "range": "0.51 eV, 11% of their mean size (0.18 eV without RPBE)", "signs": "agree"}, "rates": {"about": "By transition-state theory, at kT/h over the highest in free energy of the top and the two sides, with no tunnelling, diffusion or count of equivalent paths. Where two fragments meet, a constant is per site, and is to be multiplied by both coverages. The adsorbate's atoms vibrate harmonically on a rigid slab, with imaginary modes and those under 50 cm⁻¹ raised to that, which understates the entropy of what is loosely bound. They leave out the layer's own vibrations and the entropy of its arrangements. The products apart have no energy here, so no rise to them is counted.", "°C": [200, 300, 400], "forward": {"rev-vdW-DF2_zero_point_change_to_the_top_eV": -0.02, "rev-vdW-DF2_prefactor_over_the_top_at_300_°C_per_s": "1.9e+12", "log10_rate_constant_per_s": {"rev-vdW-DF2": [-1.6, 0.9, 2.6], "r²SCAN+rVV10": [-2.2, 0.4, 2.2], "optB88-vdW": [-1.2, 1.1, 2.8], "RPBE": [-2.9, -0.2, 1.7], "range": [1.7, 1.3, 1.1], "range_without_RPBE": [1.0, 0.7, 0.6]}}, "from_the_gas": {"about": "Of an ideal gas that is trapped at every collision, and then either leaves or takes this step, on 15 sites a nm².", "collisions_per_site_and_s_at_10_Pa": [5700.0, 5200.0, 4800.0], "log10_chance_per_collision": {"rev-vdW-DF2": [-5.6, -5.4, -5.1], "r²SCAN+rVV10": [-0.7, -1.2, -1.6], "optB88-vdW": [-4.0, -4.0, -4.0], "RPBE": [-20.8, -17.9, -15.8], "range": [20.1, 16.7, 14.2], "range_without_RPBE": [4.9, 4.2, 3.5]}}}, "in_rev-vdW-DF2": {"apart": {"MoO2Cl2*": "Mo to 2 Zn; Cl to 2 Zn; O to 1 Zn (×2)"}, "along_the_path": {"before": {"eV_against_the_top_on_the_structures_mesh": -0.9, "parting_Mo1–O5_Å": 1.88, "bonded": "Mo to 3 Zn; Cl to 1 Zn; O to 2 Zn"}, "top": {"eV_against_the_top_on_the_structures_mesh": 0.0, "parting_Mo1–O5_Å": 3.06, "bonded": "Mo to 3 Zn; Cl to 1 Zn (×2); O to 3 Zn"}, "after": {"eV_against_the_top_on_the_structures_mesh": -0.18, "parting_Mo1–O5_Å": 3.73, "bonded": "Mo to 4 Zn; O to 3 Zn"}}, "at_the_top": {"bonds_to_the_slab_Å": {"Mo1–Zn(l)": [2.66, 2.71, 3.01], "Cl2–Zn(l)": [2.48], "Cl3–Zn(l)": [2.64], "O5–Zn(l)": [1.97, 1.98, 2.0]}, "own_bonds_Å": {"Mo1–Cl2": 2.4, "Mo1–Cl3": 2.38, "Mo1–O4": 1.67}, "bader_charge_e": -1.54, "bader_charges_e": {"Mo1": 1.42, "Cl2": -0.56, "Cl3": -0.56, "O4": -0.75, "O5": -1.09}, "work_function_eV": {"the_layer_alone": 4.59, "with_it": 5.07}, "wavenumbers_cm-1": "20i 44 64 79 116 123 139 153 179 290 301 315 347 378 981", "structure_Å": "Mo1 0.00 0.00 4.40; Cl2 -1.81 -1.57 4.57; Cl3 -1.52 1.80 4.73; O4 1.41 0.16 5.29; O5 0.84 -2.70 3.24; Zn(l) 1.22 -1.03 2.21; Zn(l) -1.68 -1.07 2.14; Zn(l) 0.47 1.50 2.26; Zn(l) -2.38 1.57 2.24; Zn(l) 2.28 -3.67 2.28; Zn(l) -0.56 -3.66 2.25"}}, "doubts": ["Some of these results are doubtful; see the notes after them."], "notes_on_the_results": {"doubts": ["On PET-MAD 51 of 64 starts of MoO2Cl2* on the clean face broke up, so it may split as it lands. Its state is only the lowest that stayed whole."]}, "run_times": ["a search for a fragment's layers with the learned potential PET-MAD (89 atoms): 1,170 s on 16 vCPUs (AMD EPYC).", "anneals by molecular dynamics, and relaxations with a learned potential, and not DFT (80 atoms): 114 s on one shared H100.", "relaxations with a learned potential, and not DFT (80 atoms): 1 s on one shared H100.", "rev-vdW-DF2 relaxation of a slab in our DFT code, 2 runs (80 atoms): 41 to 64 s each on 16 vCPUs (AMD EPYC, Intel Xeon).", "rev-vdW-DF2 single point on a slab in our DFT code, with a search for lower electronic states, 4 runs (80 to 85 atoms): 25 to 774 s each on 16 vCPUs (AMD EPYC).", "a search for a fragment's poses with the learned potential PET-MAD (85 atoms): 718 s on 16 vCPUs (Intel Xeon).", "a search for a step's saddles with the learned potential PET-MAD (85 atoms): 860 s on 16 vCPUs (AMD EPYC).", "rev-vdW-DF2 search for a saddle and its ends in our DFT code, with the learned potential PET-MAD choosing the steps (85 atoms): 2,717 s on 16 vCPUs (AMD EPYC).", "r²SCAN+rVV10 single point on a slab in our DFT code, with a search for lower electronic states, 2 runs (80 to 85 atoms): 184 to 216 s each on 16 vCPUs (AMD EPYC).", "optB88-vdW single point on a slab in our DFT code, with a search for lower electronic states, 2 runs (80 to 85 atoms): 76 to 82 s each on 16 vCPUs (AMD EPYC).", "RPBE single point on a slab in our DFT code, with a search for lower electronic states, 2 runs (80 to 85 atoms): 56 to 71 s each on 16 vCPUs (AMD EPYC, Intel Xeon).", "rev-vdW-DF2 force constants of an adsorbate by finite differences in our DFT code (85 atoms): 1,913 s on 16 vCPUs (Intel Xeon)."]}